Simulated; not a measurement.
{"property": "migration barrier of a dopant or an impurity", "host": "Ti", "host_structure": "hcp", "guest": "B", "defect": "interstitial B", "definition": "The highest point of the lowest path that was found on which the guest can travel without end in at least one direction, counted from the defect's lowest form (a form is a relaxed local minimum). As for diffusion in equilibrium, the path needn't pass through that form, though a guest that starts there has to get out of it first. The guest may take a host atom's site while that atom stays beside it (within 3.3 Å for the lowest form, unless the path has a lower one, and about 4.7 Å on the way). It leaves out the energy to form the defect, and any trapping at others.", "method": "Plane-wave PAW DFT in our DFT code, on the host's r²SCAN lattice, with the supercell fixed and all atoms free. Forms were relaxed from many starts and joined by climbing-image elastic bands, in r²SCAN at 420 eV, in 96 sites with 2×2×2 k-points. In all it took 10 relaxations and 7 bands in r²SCAN. r²SCAN's barrier is from single points on the deciding structures, at 520 eV with 4×4×3 k-points. It has no spin polarisation. There is no zero-point, thermal, spin–orbit or added dispersion term.", "known_errors": "r²SCAN missed 13 measured barriers of H, C, N and O in elemental metals by 0.18 eV on average (at worst 0.60 too high). No compound was checked. The search can miss a lower form or path. A second one, with other random starts and twice the effort, moved 3 of 97 barriers by over 0.1 eV. VASP, on the same structures, came within 0.02 eV of 18 r²SCAN barriers of closed-shell defects in hosts with a gap, on average, and 0.11 at worst.", "migration_barrier_eV": {"r2SCAN": 1.26}, "r2SCAN_barrier_is_for_travel": "within the (0 0 1) plane", "directions": {"about": "These are r²SCAN's as relaxed, and those by extent count from form A. Directions and planes are in the conventional cell, and stand for their equivalents, which together may span more dimensions than one path does. All but the lowest had a lighter search, and so are upper bounds.", "r2SCAN_barriers_by_extent_of_travel_eV": {"within the (0 0 1) plane": 1.17, "in all three dimensions": 1.34}}, "path": {"about": "Structures and energies here are r²SCAN's as relaxed, before the final single points, and energies count from form A. A letter stands for all of a form's copies by symmetry, and a hop may be taken either way. Up to five of the lowest forms are listed, with those on the path. Other atoms than those named may lie well off their sites.", "forms": {"A": {"r2SCAN_energy_eV": 0.0, "is": "B between the sites. Nearest to the guest are 6 Ti at 2.15 to 2.16 Å."}}, "hops": [{"hop": 1, "between": ["A", "A"], "largest_moves": "B by 2.9 Å", "r2SCAN_energies_along_it_eV": [0.0, 0.1, 0.41, 0.91, 1.17, 0.91, 0.41, 0.1, 0.0], "is_the_highest": true}], "a_sequence_of_hops_that_repeats": [1], "at_the_highest_saddle": "Nearest to the guest are 6 Ti at 2.11 to 2.29 Å."}, "r2SCAN_as_relaxed_by_sites_in_the_supercell_eV": {"96": 1.17}, "structures": {"about": "The cells are the host's r²SCAN ones. The atoms are those within 4.5 Å of the guest, in Å from it, as r²SCAN relaxed them. The saddle needn't lie beside the lowest form.", "space_group": "P6_3/mmc (194)", "conventional_cell_ang": [[2.935, 0.0, 0.0], [-1.468, 2.542, 0.0], [0.0, 0.0, 4.639]], "supercell_ang": [[11.742, 0.0, 0.0], [-5.871, 10.168, 0.0], [0.0, 0.0, 13.918]], "lowest_form": ["B 0.00 0.00 0.00", "Ti 0.01 -1.74 1.27", "Ti -1.50 0.87 1.28", "Ti -1.50 -0.87 -1.28", "Ti 1.51 0.87 1.27", "Ti 1.51 -0.86 -1.28", "Ti 0.01 1.74 -1.27", "Ti -2.94 -1.70 1.18", "Ti -2.94 1.70 -1.18", "Ti 0.00 -3.40 -1.18", "Ti 0.01 3.40 1.18", "Ti 2.95 -1.70 1.18", "Ti 2.95 1.70 -1.18", "Ti -1.47 -0.85 3.50", "Ti -1.47 0.86 -3.50", "Ti 1.49 -0.85 3.50", "Ti 0.01 -1.71 -3.51", "Ti 0.01 1.72 3.51", "Ti 1.49 0.86 -3.51"], "highest_saddle": ["B 0.00 0.00 0.00", "Ti 1.11 -0.64 1.67", "Ti -1.11 0.64 -1.68", "Ti 0.63 -1.96 -1.00", "Ti -2.02 -0.44 0.99", "Ti 2.02 0.44 -1.00", "Ti -0.63 1.97 0.99", "Ti -0.69 -2.99 1.20", "Ti 2.25 2.10 1.20", "Ti -2.25 -2.09 -1.21", "Ti 0.69 3.00 -1.21", "Ti -0.73 0.43 3.48", "Ti 0.73 -0.42 -3.50", "Ti 2.23 -3.08 1.20", "Ti 3.79 -0.39 1.20", "Ti -3.79 0.39 -1.21", "Ti -2.23 3.09 -1.21", "Ti 3.62 -2.09 -1.13", "Ti -3.62 2.09 1.12", "Ti 0.75 -2.33 3.63", "Ti 2.39 0.52 3.63", "Ti -2.39 -0.51 -3.64", "Ti -0.75 2.33 -3.64"]}, "warnings_in_any_run_including_those_set_aside": {"cutoff_below_recommended": "The cutoff of 420 eV is below the recommended 500 eV."}, "run_times": ["a stretch of the search, which is many r²SCAN relaxations and elastic bands, in our DFT code, 2 runs (97 atoms): 3,620 to 6,618 s each on 16 vCPUs (AMD EPYC).", "r²SCAN single point, at the higher cutoff and on the finer mesh, in our DFT code, 3 runs (97 atoms): 209 to 295 s each on 16 vCPUs (AMD EPYC)."]}